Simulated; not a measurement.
{"formula": "Sc5Mg4Zn2", "space_group": "Pbam", "property": "orbital make-up of the electronic states", "method": {"name": "r²SCAN, with Löwdin's projections of the states", "program": "our DFT code", "known_error": "In our tests on 61 crystals, our DFT code and VASP agreed within 0.05 eV on a centre and 1 point on a share nine times in ten, but another choice of orbitals often changes a share by 10 to 60% of itself, and typically moves a centre by 0.1 eV, or by 0.3 for an early metal's d and 0.7 for a metal's p."}, "notes": ["Our DFT code projects the states on free atoms' orbitals, made orthogonal by Löwdin's method, and our own script averages over energy, so counts and shares are approximate.", "A shell's centre is the mean energy of the middle 80% of its filled states, over all its element's atoms, and its marks are the means around their 10% and 90% points. Its count includes its share of the bonds, so a formally empty shell has one too.", "In our tests against measurement (in arXiv:1505.05245 and arXiv:2007.11150), r²SCAN put the d states of Zn and Cd 1.6 to 3.2 eV too high.", "Energies are from the Fermi level, and states are counted down to −17 eV. A shell may have gaps between its marks, so its centre is a mean and needn't be a level. Weight in a distant band can pull a mark far out, and the centre too.", "Densities of states are of both spins, and are converged to about 5%, except beside narrow peaks and in dips. Those at the Fermi level are averaged over about 0.1 eV, so beside a steep edge they take in its tail.", "The rest of the states lies in shells that aren't named, such as most elements' outer s, or in no orbital, as between the atoms. Most metals' empty p shells aren't projected on, so their neighbours' counts and shares take in part of that weight.", "The d shell of Sc is wide enough to take in part of the neighbours' states, so its weight in the filled states and at the Fermi level can be too high."], "caution": "The crystal's structure or ground state is in some doubt; see the notes after the results.", "structure": {"cell": {"a": 7.815, "b": 17.716, "c": 3.439}, "sites": [["Sc", "2a", 0, 0, 0], ["Sc", "4g", 0.1224, 0.4202, 0], ["Sc", "4g", 0.2497, 0.7164, 0], ["Mg", "4h", 0.0741, 0.8503, 0.5], ["Mg", "4h", 0.2048, 0.5669, 0.5], ["Zn", "4h", 0.0393, 0.3017, 0.5]], "relaxed_in": "r²SCAN", "starting_structure": "a calculated one from the Alexandria database"}, "values": {"filled_shells": {"Sc 3d": {"electrons_per_atom": 2.1, "centre_eV": -1.05, "lower_mark_eV": -3.2, "upper_mark_eV": -0.1}, "Zn 3d": {"electrons_per_atom": 9.9, "centre_eV": -7.27, "lower_mark_eV": -7.3, "upper_mark_eV": -7.2}}, "states_at_the_fermi_level_per_eV_per_atom": 0.87, "mean_states_per_eV_per_atom_in_ranges_from_the_fermi_level": {"−1.5 to 0 eV": 0.75, "−0.3 to 0 eV": 0.94, "0 to 0.3 eV": 0.9, "0 to 1.5 eV": 0.9}, "shares_at_the_fermi_level_percent": {"Sc 3d": 74, "the rest": 26}, "states_at_the_fermi_level_per_eV_per_atom_of_its_element": {"Sc 3d": 1.4, "Zn 3d": 0.017}}, "ground_state": {"method": "r²SCAN", "program": "our DFT code", "energy_above_hull_meV_per_atom": 22, "magnetic_order": "ferromagnetic", "kind_of_order_is_decided_in_this_method": false}, "notes_on_the_results": {"notes": ["Within 1.5 eV of the Fermi level the density of states, per eV and atom and averaged over about 0.1 eV, is highest (1.18) at +1.30 eV. Within 1.5 eV of the Fermi level it is lowest (0.43) at the lower end of that range.", "The remaining notes are on the crystal's structure and ground state.", "The magnetic order is undecided, since the lowest states are too close to rank with confidence. DFT often gives a metal weak moments that the real one lacks, so this one's may not be real."]}, "run_times": {"this_property": ["Our DFT code, r²SCAN single point with density of states, 2 runs (22 atoms, 684-point k-mesh for the density of states, spin-polarised): 2.3 min (150 k-points) and 5.0 min (336 k-points) on 16 vCPUs (AMD EPYC)."]}}